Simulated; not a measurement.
{"formula": "Li2Pt3B", "space_group": "P4_332", "property": "relaxed structure and ground state", "method": {"name": "LAK", "program": "VASP 6.6.1", "in_general": "The crystal is relaxed with density functional theory in VASP, a plane-wave PAW code, using LAK, a meta-GGA functional, with spin. DFT starts from a learned potential's guess (PET-MAD or PET-OMat) where that lies near the starting structure, and from the starting structure too where the guess goes far. A few collinear magnetic orders are tried wherever a moment survives, and the relaxation keeps the starting symmetry unless such an order lowers it. All this is at 0 K, for perfectly ordered crystals, without zero-point energy, spin–orbit coupling, a Hubbard U or long-range dispersion forces. VASP gives the energies, forces and stresses, and our own optimiser moves the atoms and the cell, with the stress corrected for the finite cutoff."}, "values": {"volume_Å3_per_atom": 13.49, "density_g_per_cm3": 12.51, "formation_energy_eV_per_atom": -0.595, "band_gap_eV": 0.0, "magnetic_order": "none"}, "structure": {"cell": {"a": 6.867}, "sites": [["Li", "8c", 0.4443, 0.4443, 0.4443], ["Pt", "12d", 0.125, 0.6894, 0.5606], ["B", "4a", 0.125, 0.125, 0.125]], "relaxed_in": "LAK", "starting_structure": "a measured one from the Crystallography Open Database", "before_relaxation": {"space_group": "P4_332", "cell": {"a": 6.755}, "sites": [["Li", "8c", 0.457, 0.457, 0.457], ["Pt", "12d", 0.125, 0.6921, 0.5579], ["B", "4a", 0.125, 0.125, 0.125]]}}, "measured": ["Measured at an unlisted temperature: a = 6.755 Å (Eibenstein and Jung, Journal of Solid State Chemistry, 1997; COD 1511225). The relaxed volume is 5.1% larger. In the measured cell, the relaxed fractional coordinates put every atom within 0.15 Å of its measured place. One Pt atom's 2 nearest Li in the measured crystal lie at a mean of 2.63 Å, and in the relaxed one the same atoms lie at a mean of 2.81 Å. Either the calculation or the measurement may be at fault, since published coordinates are often much less sure than the cell."], "notes_on_the_results": {"notes": ["Relaxed Li₂Pt₃B: space group P4_332, 24 atoms in the primitive cell, 13.49 Å³ per atom, 12.51 g/cm³", "Neighbours: Li has 3 Li at 2.61 Å and 9 Pt (3 at 2.81, 3 at 2.83 and 3 at 2.88 Å). Pt has 2 B at 2.18 Å (149° apart), 4 Pt at 2.79 Å and 6 Li (2 at 2.81, 2 at 2.83 and 2 at 2.88 Å). B has 6 Pt at 2.18 Å.", "Formation energy: −0.595 eV per atom, from bcc Li (space group Im-3m), fcc Pt (space group Fm-3m, ferromagnetic in LAK, unlike the real metal) and α-rhombohedral B (space group R-3m).", "Magnetism: no moments. No lower state came from starting with parallel spins.", "Band gap (LAK): none, so it is a metal. The density of states at the Fermi level, averaged over about 0.1 eV, is 0.28 per eV per atom."]}, "run_times": {"this_calculation": ["VASP, LAK single point, 4 runs (24 atoms): from 5.5 min (5×5×5 k-mesh, light settings) to 14 min (5×5×5 k-mesh, spin-polarised, light settings) on 4 vCPUs (AMD EPYC), summing to 37 min.", "The learned potential PET-OMat, finite-difference Hessian to precondition DFT's relaxation (24 atoms): 8 s on 4 vCPUs (AMD EPYC).", "VASP, LAK relaxation (24 atoms, 54 k-points, 5 steps): 11 min on 16 vCPUs (AMD EPYC).", "VASP, LAK single point with band energies (24 atoms, 128 k-points, bands at 36 k-points): 11 min on 16 vCPUs (AMD EPYC).", "Together these used 8.5 vCPU-hours."]}}